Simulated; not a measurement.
{"formula": "SrCa5O6", "space_group": "C2/m", "property": "refractive index and optical absorption", "method": {"name": "r²SCAN by independent particles, moved to HSE06's gap, without excitons, local fields, phonons or spin–orbit coupling", "program": "dft", "known_error": "In our tests on 54 crystals with direct gaps over 1.2 eV, it missed the refractive index measured below the gap by 3% on average, while Abbe numbers were about a quarter too high, and absorption near the edge was often only half the measured."}, "notes": ["The onsets rest on HSE06's gap, which is too narrow in such oxides, and leave out excitons, which lower a real edge and so take back some of that error: little of it in MgO, and more than all of it in cubic Li₂O.", "Coordinates of k are in the reciprocal axes of the conventional cell.", "The remaining notes are on the crystal's structure and ground state.", "The gap in r²SCAN is typically 20 to 30% too narrow, by our tests."], "structure": {"cell": {"a": 5.954, "b": 10.314, "c": 5.949, "beta": 109.48}, "sites": [["Sr", "2a", 0, 0, 0], ["Ca", "2d", 0, 0.5, 0.5], ["Ca", "4g", 0, 0.3334, 0], ["Ca", "4h", 0, 0.1683, 0.5], ["O", "4i", 0.2582, 0, 0.7434], ["O", "8j", 0.2433, 0.3281, 0.7462]], "relaxed_in": "r²SCAN", "starting_structure": "a calculated one from the Alexandria database"}, "values": {"refractive_index_at_long_wavelengths": 1.82, "electronic_permittivity": 3.31, "refractive_index_at_589_nm": 1.85, "birefringence_at_long_wavelengths": 0.001, "birefringence_at_589_nm": 0.001, "abbe_number": 42, "onset_of_direct_absorption_at_1_per_μm_eV": 5.5, "onset_above_band_gap_eV": 0.31, "onset_of_direct_absorption_at_10_per_μm_eV": 5.75, "direct_absorption_at_589_nm_per_μm": 0, "efficiency_of_an_ideal_solar_cell_0.5_μm_thick_by_direct_absorption_percent": 0.0}, "ground_state": {"method": "r²SCAN", "program": "dft", "energy_above_hull_meV_per_atom": 19, "magnetic_order": "none"}, "notes_on_the_results": {"notes": ["Every transition is moved up by 1.13 eV, which makes the least direct gap 5.48 eV, as in HSE06. The band gap in HSE06 is 5.19 eV, and without phonons nothing is absorbed between the two.", "The transition across r²SCAN's least direct gap, at the zone-boundary point k = (0.5, 0.5, −0.5), is allowed: its Kane energy 2|p|²/m is 1.0 eV, as a mean over polarisations. Another strong transition lies only 0.06 eV higher, and isn't counted.", "The polarisations' onsets lie close together: their spread, from where one reaches 1 per μm to where all do, is 0.04 eV.", "Up to 12 eV, the mean ε₂, smoothed, has peaks of 5.0 at 10.1 eV and 6.2 at 11.3 eV."]}, "run_times": {"this_property": ["HSE06 single point with band energies (12 atoms, 36 k-points, bands at 1 k-point): 22 s on 16 vCPUs (AMD EPYC).", "r²SCAN single point with independent-particle optics, 2 runs (12 atoms, 96 k-points): 10 s (1 k-point for the optics, 52 empty bands) and 3.6 min (68 empty bands) on 4 vCPUs (AMD EPYC).", "Together these used 21 vCPU-minutes."]}}